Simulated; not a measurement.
{"formula": "BaCoPuO5", "space_group": "C2/c", "property": "effective masses", "method": {"name": "r²SCAN+U without spin–orbit coupling or phonons, as the bare bands' conductivity masses, averaged over each edge's carriers at 300 K", "program": "The DFT code and BoltzTraP2 26.3.1"}, "notes": ["A carrier's mass is the harmonic mean over directions.", "The distance to the next band is the least at one k-point, among the states within 0.1 eV of the edge.", "A density-of-states mass is that of one band with both spins which would hold as many carriers.", "The moments are held in their order, which a real crystal may have lost at 300 K. Another order, even of nearly the same energy, can halve or double a heavy mass.", "These masses can depend strongly on the U, and with the same U two codes differed by a quarter in one of our tests. Real carriers in such a crystal may hop as small polarons, which are left out.", "In reality an actinide's 5f bands are much changed by spin–orbit coupling and by correlation, which are left out, so the figures for any edge that is made of them are only a rough guide.", "Coordinates of k are in the reciprocal axes of the conventional cell.", "The remaining notes are on the crystal's structure and ground state.", "A partly filled 5f shell has several states in r²SCAN, and a calculation can end in one that is up to 0.1 eV per atom above the lowest, with another gap and another ranking of the magnetic orders.", "r²SCAN puts the filled 5f levels of plutonium too high and the empty ones too low, so the real gap may be much wider than r²SCAN's, as it was by 1.5 to 2 eV in our tests of three dioxides.", "r²SCAN+U can choose the wrong magnetic order, or give one to a crystal that really has none."], "caution": "Some of these results are doubtful; see the notes after them.", "values": {"electron_mass_mₑ": 5.4, "electron_masses_by_direction_mₑ": {"at 5° from c": 3.8, "along b": 5.9, "at 5° from the normal to the bc plane": 8.6}, "electron_density_of_states_mass_mₑ": 3.5, "effective_density_of_conduction_states_at_300_K_per_cm3": 1.7e+20, "conduction_bottom_at": "Γ", "distance_to_the_next_conduction_band_of_its_spin_eV": 0.07, "distance_to_the_conduction_bottom_of_the_other_spin_eV": 0.69, "hole_mass_mₑ": 8.2, "hole_masses_by_direction_mₑ": {"along b": 5.2, "at 9° from a": 8.0, "at 9° from the normal to the ab plane": 22}, "hole_density_of_states_mass_mₑ": 7.6, "effective_density_of_valence_states_at_300_K_per_cm3": 5.2e+20, "valence_top_at": "zone-boundary point k = (0.5, 0.5, −0.5)", "distance_to_the_next_valence_band_of_its_spin_eV": 0.0, "distance_to_the_valence_top_of_the_other_spin_eV": 0.26}, "structure": {"cell": {"a": 7.204, "b": 9.79, "c": 7.985, "beta": 113.63}, "sites": [["Ba", "4e", 0, 0.3309, 0.25], ["Co", "4e", 0, 0.6897, 0.25], ["Pu", "4a", 0, 0, 0], ["O", "4e", 0, 0.065, 0.25], ["O", "8f", 0.0917, 0.196, 0.5971], ["O", "8f", 0.206, 0.441, 0.9057]], "relaxed_in": "r²SCAN+U (U = 2.3 eV on Co)", "starting_structure": "a calculated one from the Alexandria database"}, "ground_state": {"method": "r²SCAN+U", "program": "dft", "energy_above_hull_meV_per_atom": 94, "magnetic_order": "ferromagnetic"}, "notes_on_the_results": {"notes": ["HSE06 puts the valence top at Γ, so the holes' masses may differ from these.", "The gap of these bands, 0.70 eV, is well under HSE06's, 1.81, so their edges may be other states than the real ones, or have other shapes.", "The remaining notes are on the crystal's structure and ground state.", "The ground state's moments on plutonium are the spins alone, without the orbital moments that spin–orbit coupling brings. The real moments on plutonium, and their order, may be quite different, or they may vanish."], "on_the_method": {"known_error": "We have no test on magnets or on bands as narrow as its electrons' and holes', whose masses depend strongly on the functional and the U, and whose real carriers often hop as small polarons."}}, "run_times": {"this_property": ["r²SCAN+U single point with band energies, 5 runs (16 atoms, 160 k-points, spin-polarised): from 65 s (bands at 63 k-points) to 2.3 min (bands at 299 k-points) on 16 vCPUs, summing to 7.8 min.", "BoltzTraP2, band interpolation and Boltzmann transport (16 atoms, 8 bands, 394 irreducible k-points): 7 s on 4 vCPUs (Intel Xeon).", "Together these used 2.1 vCPU-hours."]}}